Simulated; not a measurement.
{"formula": "ScBO3", "space_group": "R-3c", "property": "surface energy and band edges", "of": {"face": "(1 0 -1 4)", "termination": "O, with ScBO at 0.81 Å beneath it as cut"}, "method": {"name": "r²SCAN on a slab, with HSE06 for the band edges that are marked so", "program": "dft", "known_error": "In our tests on ten faces, ionisation energies were on average 0.4 eV off in HSE06 and 0.8 in r²SCAN, and up to 1.1 and 1.7 too low (MgO), and seven faces' affinities 0.3 and 0.4 eV off on average, and up to 0.9 and 1.2; the surface energy is untested."}, "notes": ["The band edges are the crystal's own, and leave out the face's states in the gap.", "The cut breaks 11.2 Sc–O (2.13 Å) bonds per nm², for the two new faces together.", "The slab is bare and stoichiometric. A learned potential (PET-OMat) chose its cut and starting positions, from which r²SCAN relaxed it, with its middle held. A reconstruction may have been missed.", "The remaining notes are on the crystal's structure and ground state.", "The gap in r²SCAN is typically 20 to 30% too narrow, by our tests."], "values": {"surface_energy_J_per_m2": 0.97, "ionisation_energy_eV": 7.57, "electron_affinity_eV": 2.77, "ionisation_energy_hse06_eV": 8.43, "electron_affinity_hse06_eV": 2.13, "gap_at_face_eV": 4.3, "filled_surface_states_above_valence_top_eV": 0.51, "tensile_surface_stress_averaged_over_directions_N_per_m": 1.1, "outer_atoms_move_out_from_slab_middle_A": {"O": -0.06}}, "structure": {"cell": {"a": 4.763, "c": 15.302}, "sites": [["Sc", "6b", 0, 0, 0], ["B", "6a", 0, 0, 0.25], ["O", "18e", 0.2893, 0, 0.25]], "relaxed_in": "r²SCAN", "starting_structure": "a measured one from the Crystallography Open Database", "slab": {"atoms": 60, "thickness_A": 16.8, "surface_cell": {"a": 4.76, "b": 7.5, "gamma": 90.0}}}, "ground_state": {"method": "r²SCAN", "program": "dft", "energy_above_hull_meV_per_atom": 0, "magnetic_order": "none"}, "run_times": {"this_property": ["The learned potential PET-OMat, first guess at the structure, which DFT may not use (10 atoms): 10 s on 4 vCPUs (AMD EPYC).", "The learned potential PET-OMat, screening and relaxations of candidate slabs, 3 runs (at most 128 atoms): from 1.9 min (1 face) to 11 min (13 faces) on 16 vCPUs (AMD EPYC), summing to 18 min.", "r²SCAN relaxation in a fixed cell, 8 runs (cell with vacuum): from 12 s (30 atoms, 12 k-points, 6 steps) to 2.5 min (180 atoms, 4 k-points, 8 steps) on 16 vCPUs (AMD EPYC), summing to 5.3 min.", "r²SCAN single point, 9 runs (cell with vacuum): from 11 s (30 atoms, 20 k-points) to 84 s (180 atoms, 6 k-points) on 16 vCPUs (AMD EPYC), summing to 3.9 min.", "r²SCAN single point, 6 runs: from 6 s (10 atoms, 135 k-points) to 19 s (20 atoms, 78 k-points) on 4 vCPUs (AMD EPYC), summing to 73 s.", "r²SCAN single point with band energies, 4 runs (cell with vacuum): from 29 s (60 atoms, 15 k-points, bands at 22 k-points) to 2.5 min (180 atoms, 6 k-points, bands at 14 k-points) on 16 vCPUs (AMD EPYC), summing to 4.1 min.", "r²SCAN single point with band energies, 2 runs (10 atoms, bands at 1 k-point): 4 s (108 k-points) and 5 s (4×4×4 k-mesh) on 4 vCPUs (AMD EPYC).", "HSE06 single point with band energies (10 atoms, 4×4×4 k-mesh, bands at 1 k-point): 9 s on 16 vCPUs (AMD EPYC).", "HSE06 single point, 3 runs (cell with vacuum): from 2.8 min to 5.5 min (both of those: 30 atoms, 9 k-points) on 16 vCPUs (AMD EPYC), summing to 12 min.", "HSE06 single point (120 atoms, 4 k-points, cell with vacuum): 2.5 h on 32 vCPUs (AMD EPYC).", "Together these used 91 vCPU-hours.", "These runs were for 4 cuts of its faces together."]}}